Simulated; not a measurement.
{"formula": "BiCuS2", "space_group": "Pnma", "property": "self-trapping of a carrier as a small polaron", "of": {"carrier": "electron"}, "method": {"name": "r²SCAN+rVV10 supercell at one k-point, searched from several distortions in PBEsol, with the carrier's self-interaction avoided by taking its energy from an orbital of the distorted, neutral cell and its forces from a run with a twentieth of it", "program": "VASP 6.6.1, with our DFT code for the permittivities", "known_error": "In 34 cases in oxides and halides, of which only three were free holes, it agreed with measurement on whether a carrier traps itself."}, "notes": ["A starting distortion around a single atom was calculated for Bi and Cu, and for no other element.", "The values leave out spin–orbit coupling.", "The remaining notes are on the crystal's structure and ground state.", "r²SCAN+rVV10 puts Cu's and Ag's filled d levels too high, so such a compound's gap is typically 0.6 to 1.1 eV too narrow, and can close.", "With spin–orbit coupling a gap in r²SCAN+rVV10 is usually too narrow, so it needn't be nearer the real one than the gap without."], "structure": {"cell": {"a": 6.18, "b": 3.891, "c": 14.362}, "sites": [["Bi", "4c", 0.2323, 0.25, 0.0623], ["Cu", "4c", 0.2443, 0.25, 0.8285], ["S", "4c", 0.1389, 0.25, 0.4011], ["S", "4c", 0.377, 0.25, 0.6804]], "relaxed_in": "r²SCAN+rVV10", "starting_structure": "a measured one from the Crystallography Open Database"}, "values": {"trapping_energy_eV": 0.0}, "ground_state": {"method": "r²SCAN+rVV10", "program": "our DFT code", "energy_above_hull_meV_per_atom": 0, "magnetic_order": "none"}, "notes_on_the_results": {"notes": ["The supercell has 64 atoms, and its images lie 9.9 Å apart. In that cell, at one mean-value k-point, away from Γ, VASP relaxed four starting distortions with PBEsol, in which none bound the electron, and then the likeliest of them with r²SCAN+rVV10. In r²SCAN+rVV10, at that k-point, the undistorted cell's lowest empty orbital is 45% on Bi, 30% on S and 25% on Cu, counting only what lies within spheres about the atoms, which would miss much of it if it is s-like.", "No self-trapped electron was found. From the likeliest starting structure it spread too far to count as localised in both functionals, even when the forces that it exerts on the atoms were artificially increased. So the trapping energy is given as 0. A large polaron, wider than the cell, isn't ruled out."]}, "run_times": {"this_property": ["Our DFT code, r²SCAN single point, 2 runs (16 atoms): 7 s (24 k-points) and 14 s (112 k-points) on 4 vCPUs (AMD EPYC).", "Our DFT code, r²SCAN single point with band energies, 2 runs (16 atoms, 80 k-points): 9 s (bands at 52 k-points) and 12 s (bands at 103 k-points) on 16 vCPUs (AMD EPYC).", "Our DFT code, r²SCAN single point with band energies (16 atoms, 80 k-points, bands at 22 k-points): 16 s on 4 vCPUs (AMD EPYC).", "Our DFT code, r²SCAN DFPT Γ-point phonons, permittivity and Born charges with their ground state (16 atoms, 80 k-points, 288-point k-mesh for the density and further k-points of its own for the field's response): 4.0 min on 16 vCPUs (AMD EPYC).", "pydefect, finite-size charge corrections: 3 s on 4 vCPUs (Intel Xeon)."]}}